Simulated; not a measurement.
{"formula": "C9H13FN6O3", "space_group": "P-1", "property": "refractive index and optical absorption", "method": {"name": "r²SCAN+rVV10 by independent particles, moved to HSE06's gap, without excitons, local fields, phonons or spin–orbit coupling", "program": "dft", "known_error": "In our tests on three crystals of molecules or rare-gas atoms the refractive index was 6 to 9% too high, partly because their relaxed cells are denser than the measured ones."}, "notes": ["Local fields, which are strong in a molecule or a molecular ion, would lower the index most along its bonds, and can halve the birefringence, though they hardly changed a carbonate's.", "The onsets rest on HSE06's gap, which is too narrow in such crystals, and leave out excitons, which lower a real edge and so take back much of that error, or reverse it. In our two tests, that gap lay 0.3 and 0.4 eV above the measured edge of absorption.", "Coordinates of k are in the reciprocal axes of the conventional cell.", "The remaining notes are on the crystal's structure and ground state.", "In a crystal of molecules, the gap in r²SCAN+rVV10 was typically 35 to 45% narrower than by G₀W₀ in our tests."], "values": {"refractive_index_at_long_wavelengths": 1.75, "electronic_permittivity": 3.05, "refractive_index_at_589_nm": 1.79, "refractive_index_at_589_nm_by_polarisation": {"at 44° from b": 1.48, "at 39° from a": 1.85, "at 31° from c": 2.0}, "birefringence_at_long_wavelengths": 0.459, "birefringence_at_589_nm": 0.517, "abbe_number": 22, "onset_of_direct_absorption_at_1_per_μm_eV": 4.28, "onset_above_band_gap_eV": 0.23, "onset_of_direct_absorption_at_10_per_μm_eV": 4.48, "direct_absorption_at_589_nm_per_μm": 0, "efficiency_of_an_ideal_solar_cell_0.5_μm_thick_by_direct_absorption_percent": 0.0}, "structure": {"cell": {"a": 5.032, "b": 9.042, "c": 12.291, "alpha": 95.82, "beta": 94.97, "gamma": 94.61}, "sites": [["C", "2i", 0.0657, 0.0434, 0.2763], ["C", "2i", 0.0671, 0.4011, 0.6124], ["C", "2i", 0.1553, 0.6947, 0.368], ["C", "2i", 0.1531, 0.5437, 0.1946], ["C", "2i", 0.1593, 0.5198, 0.6891], ["C", "2i", 0.1773, 0.0142, 0.1814], ["C", "2i", 0.1727, 0.0412, 0.704], ["C", "2i", 0.1795, 0.1751, 0.8766], ["C", "2i", 0.3852, 0.6271, 0.6686], ["H", "2i", 0.1359, 0.8752, 0.0327], ["H", "2i", 0.1581, 0.3797, 0.5365], ["H", "2i", 0.2096, 0.4324, 0.0472], ["H", "2i", 0.2016, 0.7213, 0.8751], ["H", "2i", 0.2066, 0.9333, 0.5515], ["H", "2i", 0.3086, 0.7304, 0.6455], ["H", "2i", 0.3615, 0.0724, 0.162], ["H", "2i", 0.42, 0.7289, 0.25], ["H", "2i", 0.429, 0.5936, 0.088], ["H", "2i", 0.4492, 0.7731, 0.9596], ["H", "2i", 0.449, 0.0829, 0.5976], ["H", "2i", 0.4947, 0.5826, 0.6018], ["H", "2i", 0.4776, 0.3434, 0.2574], ["O", "2i", 0.2641, 0.8042, 0.4308], ["O", "2i", 0.2862, 0.2738, 0.9508], ["O", "2i", 0.2979, 0.8106, 0.9186], ["N", "2i", 0.0531, 0.9049, 0.1055], ["N", "2i", 0.0516, 0.5492, 0.7857], ["N", "2i", 0.2565, 0.6609, 0.2682], ["N", "2i", 0.2661, 0.5251, 0.1007], ["N", "2i", 0.2812, 0.017, 0.6106], ["N", "2i", 0.2883, 0.1481, 0.7814], ["F", "2i", 0.1757, 0.1488, 0.3561]], "relaxed_in": "r²SCAN+rVV10", "starting_structure": "a measured one from the Crystallography Open Database"}, "ground_state": {"method": "r²SCAN+rVV10", "program": "dft", "energy_above_hull_meV_per_atom": 142, "magnetic_order": "none"}, "notes_on_the_results": {"notes": ["Every transition is moved up by 0.81 eV, which makes the least direct gap 4.10 eV, as in HSE06. The band gap in HSE06 is 4.05 eV, and without phonons nothing is absorbed between the two.", "The transition across r²SCAN+rVV10's least direct gap, at a point near k = (0.47, −0.31, 0.12), is weak: its Kane energy 2|p|²/m is 0.03 eV, as a mean over polarisations. The first transition at that point whose mean Kane energy is 1 eV or more lies 0.50 eV higher.", "Some polarisation reaches 1 per μm at 4.12 eV, and at 4.55 eV all of them do, a spread of 0.43 eV. The first polarisation lies nearly perpendicular to the ab plane and the last at 45° from a, 67° apart. In between, the strongest absorption falls back to 1.1 per μm, at 4.23 eV.", "Up to 11 eV, the mean ε₂, smoothed by 0.1 eV, has peaks of 3.6 at 4.9 eV, 2.4 at 5.8 eV and 4.5 at 6.9 eV.", "The remaining notes are on the crystal's structure and ground state.", "Its volume ends 6% smaller than in the measured structure from which it began. The calculation leaves out thermal and zero-point expansion."]}, "run_times": {"this_property": ["HSE06 single point with band energies (64 atoms, 12 k-points, bands at 5 k-points): 38 s on 16 vCPUs (Intel Xeon).", "r²SCAN+rVV10 single point with independent-particle optics (64 atoms, 30 k-points, 247 bands, k·p interpolation between the k-points): 90 s on 16 vCPUs (Intel Xeon).", "r²SCAN+rVV10 single point with independent-particle optics (64 atoms, 30 k-points, 1 k-point for the optics, 86 empty bands): 54 s on 16 vCPUs (Intel Xeon).", "Together these used 49 vCPU-minutes."]}}